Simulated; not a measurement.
{"formula": "Fe2CrO5", "space_group": "C2/c", "property": "altermagnetism and spin splitting", "method": {"name": "r²SCAN+U (U = 2.5 eV on Fe and 1 eV on Cr)", "program": "dft", "known_error": "Its classing of a given order agreed with a second analysis for all 137 antiferromagnets in our tests, so it is as sure as the calculated order and structure."}, "notes": ["These values belong to the calculated collinear order, which may well not be the real one, and another order would have others.", "The remaining notes are on the crystal's structure and ground state.", "In our tests on oxides, the gap in r²SCAN with a U missed measured ones by 0.5 eV on average, and was about as often too wide as too narrow.", "r²SCAN+U can choose the wrong magnetic order, or give one to a crystal that really has none."], "caution": "The crystal's structure or ground state is in some doubt; see the notes after the results.", "structure": {"cell": {"a": 10.063, "b": 5.015, "c": 6.918, "beta": 111.61}, "sites": [["Fe", "8f", 0.1343, 0.4916, 0.2289], ["Cr", "4a", 0, 0, 0], ["O", "4e", 0, 0.8217, 0.25], ["O", "8f", 0.0833, 0.3359, 0.4531], ["O", "8f", 0.18, 0.1445, 0.145]], "relaxed_in": "r²SCAN+U (U = 2.5 eV on Fe and 1 eV on Cr)", "starting_structure": "a calculated one from the Alexandria database"}, "values": {"is_altermagnet": false, "largest_spin_moment_within_a_sphere_μB": 3.87, "best_other_order_less_best_altermagnet_meV_per_magnetic_atom": -10}, "ground_state": {"method": "r²SCAN+U", "program": "dft", "energy_above_hull_meV_per_atom": 60, "magnetic_order": "antiferromagnetic"}, "notes_on_the_results": {"notes": ["In the calculated order, spins are parallel out to 2.82 Å, and opposed in half of the Cr–Fe pairs at 2.97 Å and in half at 3.04 Å. The real crystal's pattern can be another.", "It isn't an altermagnet, since a translation takes one spin's atoms to the other's, which makes the two spins' bands the same at every k-point. Of the orders that were searched, the best altermagnet lies 10 meV per Fe or Cr atom higher. That compares the best order of each sort on the structure and k-points of the search's rougher runs, and so leaves out what each gains by relaxing.", "The remaining notes are on the crystal's structure and ground state.", "Learned potentials relaxed some other structures of this formula and put them higher, and DFT didn't calculate them, so one may still be lower.", "In its magnetic order, a distortion shifts atoms by up to 0.03 Å, which is averaged out in the structure that is given."]}}